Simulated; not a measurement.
{"formula": "K2Au2ThSe4", "space_group": "C2/m", "property": "electric field gradients and quadrupole couplings", "method": {"name": "r²SCAN+rVV10", "program": "dft", "known_error": "These runs use's own PAW data, which differ from the ground state's."}, "notes": ["The gradients are for atoms at rest. Vzz is the tensor's principal value of largest size. A coupling is the size of eQVzz/h, for the isotope's tabulated quadrupole moment Q (Stone, IAEA, INDC(NDS)-0833, 2021). A site's number counts its element's sites in the structure's order.", "Spin–orbit coupling is left out, which can move the gradients at and beside Au and Th. In our tests it moved some heavy elements' by next to nothing, and Bi's in Bi₂Se₃ by over half.", "We haven't compared a gradient at Th with measurement, so the known error doesn't cover it."], "caution": "The crystal's structure or ground state is in some doubt; see the notes after the results.", "values": {"sites": {"K": {"Vzz_1e21_V_per_m2": -0.47, "asymmetry": 0.34, "isotope": "39K", "quadrupole_coupling_size_MHz": 0.69, "highest_NQR_line_MHz": 0.352}, "Au": {"Vzz_1e21_V_per_m2": 14.9, "asymmetry": 0.04, "Vzz_axis": "at 66° to its shortest bond (to Se)", "isotope": "197Au", "quadrupole_coupling_size_MHz": 197, "highest_NQR_line_MHz": 98.4}, "Th": {"Vzz_1e21_V_per_m2": 17.0, "asymmetry": 0.7, "isotope": "229Th", "quadrupole_coupling_size_MHz": 1278, "highest_NQR_line_MHz": 355}, "Se1": {"Vzz_1e21_V_per_m2": -19.9, "asymmetry": 0.32}, "Se2": {"Vzz_1e21_V_per_m2": 18.2, "asymmetry": 0.14}}}, "structure": {"cell": {"a": 15.192, "b": 4.221, "c": 7.973, "beta": 110.14}, "sites": [["K", "4i", 0.1342, 0, 0.5774], ["Au", "4i", 0.3234, 0, 0.9988], ["Th", "2a", 0, 0, 0], ["Se", "4i", 0.2004, 0, 0.2139], ["Se", "4i", 0.4873, 0, 0.2503]], "relaxed_in": "r²SCAN+rVV10", "starting_structure": "a calculated one from the Alexandria database"}, "ground_state": {"method": "r²SCAN+rVV10", "program": "dft", "energy_above_hull_meV_per_atom": 62, "magnetic_order": "none"}, "notes_on_the_results": {"notes": ["By Löwdin's projections in the DFT code, Au's d orbitals hold 9.76 electrons, and dxy + dx²−y² − (dxz + dyz)/2 − dz² is 0.00, with z along the axis of Vzz. These counts move charge from anions to cations, so they compare only between sites with like neighbours, and to about 0.03 electron. A positive imbalance makes Vzz more positive, but uneven p orbitals, which aren't counted, often outweigh it.", "The gradient at Au is less sure than the known error says. Those of linear gold(I) were 11 to 38% too small, and those of square-planar gold(III) up to 1.9 mm/s off, most of all where the measured one is near zero.", "The remaining notes are on the crystal's structure and ground state.", "At its size, the gap in r²SCAN+rVV10 is typically 20 to 40% too narrow, by our tests, and can be under half the real one."]}, "run_times": {"this_property": ["r²SCAN+rVV10 single point with electric field gradients (9 atoms, 200 k-points): 19 s on 4 vCPUs (Intel Xeon).", "r²SCAN+rVV10 single point (9 atoms, 200 k-points): 8 s on 16 vCPUs (AMD EPYC).", "Together these used 3.4 vCPU-minutes."]}}